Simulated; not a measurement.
{"formula": "ScMg2Pt2", "space_group": "Pmmn", "property": "relaxed structure and formation energy", "method": {"name": "r²SCAN", "program": "our DFT code", "known_error": "On alloys and other crystals with few anions or none in our tests, it missed measured formation enthalpies by 0.05 eV per atom and volumes by 1.5% on average. Its competing phases and elements may have used any of our builds. Put on one zero, their energies agreed within 0.13 meV per atom in nine of ten, but about one magnetic run in fifty ended in another state."}, "notes": ["A learned potential took the relaxation's first steps, and DFT finished it. No distortion of lower symmetry was looked for, except any that an order of spins or orbitals brings, so the crystal may be unstable against one.", "The values with spin–orbit coupling rest on a further run, with no atom moved. All the others leave it out. In our tests on six compounds, our DFT code and VASP differed by 0.01 eV per atom on average in the coupling's effect on the formation energy.", "The hull is built from a list of measured and predicted phases of these elements, in the same method. Most of those were relaxed by a learned potential and then loosely by DFT, which in a few left the potential's cell as it was.", "In our tests the cohesive energies of 22 transition metals missed by 0.4 eV per atom on average, and a compound carries its elements' errors in proportion.", "The states at the Fermi level are averaged over about 0.1 eV.", "A label such as Mg1 counts that element's sites, in the structure's order.", "The formation energy is relative to hcp Sc (ferromagnetic in r²SCAN, unlike the real metal; the moments lower that metal by about 40 meV per Sc atom), hcp Mg and fcc Pt.", "Our list of phases has no other structure of this formula, so none was compared."], "structure": {"origin_choice": 2, "cell": {"a": 4.475, "b": 4.485, "c": 9.563}, "sites": [["Sc", "2a", 0.25, 0.25, 0.1712], ["Mg", "2a", 0.25, 0.25, 0.5079], ["Mg", "2a", 0.25, 0.25, 0.8281], ["Pt", "2b", 0.25, 0.75, 0.0068], ["Pt", "2b", 0.25, 0.75, 0.6651]], "relaxed_in": "r²SCAN", "before_relaxation": {"source": "a calculated one from the Alexandria database", "space_group": "Pmmn", "origin_choice": 2, "cell": {"a": 4.494, "b": 4.536, "c": 9.59}, "sites": [["Sc", "2a", 0.25, 0.25, 0.1706], ["Mg", "2a", 0.25, 0.25, 0.5074], ["Mg", "2a", 0.25, 0.25, 0.8262], ["Pt", "2b", 0.25, 0.75, 0.007], ["Pt", "2b", 0.25, 0.75, 0.6646]]}}, "values": {"formation_energy_eV_per_atom": -0.895, "energy_above_hull_meV_per_atom": 77, "cohesive_energy_eV_per_atom": 4.66, "band_gap_eV": 0.0, "states_at_fermi_level_per_eV_per_atom": 0.44, "unenhanced_sommerfeld_coefficient_mJ_per_K2_per_mol_of_atoms": 1.03, "density_g_per_cm3": 8.37, "volume_Å3_per_atom": 19.19, "magnetic_order": "none", "formation_energy_with_spin_orbit_eV_per_atom": -0.867, "band_gap_with_spin_orbit_eV": 0.0, "states_at_fermi_level_with_spin_orbit_per_eV_per_atom": 0.46, "dimensions_of_bonding": 3, "is_polar": false, "nearest_neighbours_Å": {"Mg–Pt": 2.7, "Sc–Pt": 2.73}, "neighbours": {"Sc": "6 Pt (2 at 2.73, 2 at 2.74 and 2 at 2.81 Å) and 6 Mg (4 at 3.17, 1 at 3.22 and 1 at 3.28 Å)", "Mg1": "4 Pt (2 at 2.70 and 2 at 2.78 Å), 5 Mg (1 at 3.06 and 4 at 3.17 Å) and 1 Sc at 3.22 Å", "Mg2": "6 Pt (2 at 2.73, 2 at 2.74 and 2 at 2.82 Å), 1 Mg at 3.06 Å and 4 Sc at 3.17 Å", "Pt1": "4 Mg (2 at 2.74 and 2 at 2.82 Å), 4 Sc (2 at 2.74 and 2 at 2.81 Å) and 4 Pt at 3.17 Å", "Pt2": "6 Mg (2 at 2.70, 2 at 2.73 and 2 at 2.78 Å) and 2 Sc at 2.73 Å"}, "lowest_mixture_of_other_formulas": [{"formula": "Mg2Pt", "space_group": "I4/mcm", "share_of_atoms": 0.6, "formation_energy_eV_per_atom": -0.739, "structure_is_from": "the Materials Project"}, {"formula": "ScPt", "space_group": "Cmcm", "share_of_atoms": 0.4, "formation_energy_eV_per_atom": -1.32, "structure_is_from": "OQMD"}], "energy_above_that_mixture_meV_per_atom": 77}, "notes_on_the_results": {"notes": ["The ScPt in the mixture lies 15 meV per atom below a measured form, which is in space group Pm-3m (COD 1523662).", "No lower state came from starting with parallel or opposed spins."]}, "run_times": {"relaxation_and_ground_state": ["The learned potential PET-MAD, first guess at the structure, which DFT may not use (10 atoms): 10 s on 4 vCPUs (AMD EPYC).", "Our DFT code, r²SCAN single point, 10 runs (10 atoms): from 12 s (48 k-points, spin-polarised) to 27 s (180 k-points, spin-polarised, light settings) on 4 vCPUs (AMD EPYC), summing to 2.9 min.", "Our DFT code, r²SCAN single point, 4 runs (20 atoms, spin-polarised, light settings): from 10 s (80 k-points) to 20 s (90 k-points) on 16 vCPUs (AMD EPYC), summing to 66 s.", "Our DFT code, r²SCAN relaxation (10 atoms, 196 k-points, 5 steps): 13 s on 16 vCPUs (AMD EPYC).", "Our DFT code, r²SCAN single point with band energies (10 atoms, 216 k-points, bands at 228 k-points): 15 s on 16 vCPUs (AMD EPYC).", "Our DFT code, r²SCAN single point with density of states (10 atoms, 147 k-points, 1,176-point k-mesh for the density of states): 5 s on 16 vCPUs (AMD EPYC).", "Our DFT code, r²SCAN+SOC single point with density of states (10 atoms, 147 k-points, 1,176-point k-mesh for the density of states): 42 s on 16 vCPUs (AMD EPYC).", "Together these used 50 vCPU-minutes."]}}